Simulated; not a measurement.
{"formula": "BaSr4Mo5O15", "space_group": "P4/mmm", "property": "Bader charges", "method": {"name": "r²SCAN+U (U = 2.7 eV on Mo), with Bader's analysis of the density", "program": "our DFT code", "known_error": "In our tests on over 100 crystals, our DFT code's and VASP's mean charges of an element differed by 0.01 e in the median, and by about 0.3 e at most, in perchlorates, where our DFT code's match a calculation with all the electrons."}, "notes": ["Sites are numbered by element in the order of the structure's list, and are given only where an element's atoms differ by 0.05 e or more.", "A Bader charge is not an oxidation state: in a salt it's usually smaller, and in an alloy it also counts how the atoms share the space.", "Our own script averages the atoms' charges, and gives any maximum of the density on a bond between two like atoms of a non-metal or metalloid to those atoms.", "Electrons between the atoms, as in an electride, count as an atom's unless the density has a maximum there.", "The remaining notes are on the crystal's structure and ground state.", "r²SCAN+U can choose the wrong magnetic order, or give one to a crystal that really has none."], "caution": "The crystal's structure or ground state is in some doubt; see the notes after the results.", "structure": {"cell": {"a": 4.054, "c": 19.849}, "sites": [["Ba", "1a", 0, 0, 0], ["Sr", "2g", 0, 0, 0.2012], ["Sr", "2g", 0, 0, 0.4044], ["Mo", "1d", 0.5, 0.5, 0.5], ["Mo", "2h", 0.5, 0.5, 0.1041], ["Mo", "2h", 0.5, 0.5, 0.3025], ["O", "1c", 0.5, 0.5, 0], ["O", "2e", 0, 0.5, 0.5], ["O", "2h", 0.5, 0.5, 0.2074], ["O", "2h", 0.5, 0.5, 0.3982], ["O", "4i", 0, 0.5, 0.1077], ["O", "4i", 0, 0.5, 0.303]], "relaxed_in": "r²SCAN+U (U = 2.7 eV on Mo)", "starting_structure": "a guess, made by putting other elements into another crystal's structure, and relaxing or resizing it with learned potentials"}, "values": {"mean_charges_e": {"Ba": 1.57, "Sr": 1.64, "Mo": 2.31, "O": -1.31}, "charges_of_unlike_sites_e": {"Mo1": 2.15, "Mo2": 2.2, "Mo3": 2.5, "O1": -1.34, "O2": -1.36, "O3": -1.25, "O4": -1.27, "O5": -1.32, "O6": -1.33}, "mean_basin_volumes_Å3": {"Ba": 21.5, "Sr": 16.3, "Mo": 10.1, "O": 12.6}}, "ground_state": {"method": "r²SCAN+U", "program": "our DFT code", "energy_above_hull_meV_per_atom": 29, "magnetic_order": "antiferromagnetic", "kind_of_order_is_decided_in_this_method": false}, "notes_on_the_results": {"notes": ["The remaining notes are on the crystal's structure and ground state.", "The magnetic order is undecided, since a last start reached a state below the one that is given, and no other orders were tried there.", "Relaxed from bonds that are long and short in turn from ion to ion, which the starting structure's symmetry forbids, the crystal reaches a state with opposed spins that lies 56 meV per Mo below the state that is given. That shifts atoms by up to 0.09 Å, and the gain includes any tilts or other moves that come with it. So it would distort, and the values are the undistorted crystal's.", "The crystal comes out as a metal with its U, which suits insulators: a U favours moments, and an order of charges or orbitals that would open a gap can be missed."]}, "run_times": {"this_property": ["Our DFT code, r²SCAN+U single point with Bader charges (50 atoms, 144 k-points, spin-polarised): 2.5 min on 16 vCPUs (AMD EPYC)."]}}